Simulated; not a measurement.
{"formula": "Pd6Al2B", "space_group": "Fm-3m", "property": "electric field gradients and quadrupole couplings", "method": {"name": "r²SCAN", "program": "our DFT code", "known_error": "In our tests on 74 crystals, 83 quadrupole couplings of various elements lay typically 10% from the measured ones, and within 25% four times in five, though small ones can be far off."}, "notes": ["The gradients are for atoms at rest. Vzz is the tensor's principal value of largest size. A coupling is the size of eQVzz/h, for the isotope's tabulated quadrupole moment Q (Stone, IAEA, INDC(NDS)-0833, 2021).", "The gradient at Pd is what is left of large parts that cancel. In our repeats of gradients over 0.3 × 10²¹ V/m² that passed our other checks, our DFT code's and VASP's sizes differed by over a quarter at 3 of 36 sites of Pd and 12 of 55 of Pt."], "values": {"sites": {"Pd": {"Vzz_1e21_V_per_m2": -3.74, "asymmetry": 0.0, "Vzz_axis": "along ⟨100⟩ (towards a neighbouring B)", "isotope": "105Pd", "quadrupole_coupling_size_MHz": 59.7, "highest_NQR_line_MHz": 17.9}, "Al": {"Vzz_1e21_V_per_m2": 0.0}, "B": {"Vzz_1e21_V_per_m2": 0.0}}}, "structure": {"cell": {"a": 7.961}, "sites": [["Pd", "24e", 0.2557, 0, 0], ["Al", "8c", 0.25, 0.25, 0.25], ["B", "4a", 0, 0, 0]], "relaxed_in": "r²SCAN", "starting_structure": "a calculated one from the Alexandria database"}, "ground_state": {"method": "r²SCAN", "program": "our DFT code", "energy_above_hull_meV_per_atom": 68, "magnetic_order": "none"}, "notes_on_the_results": {"notes": ["Among the atoms of Pd, Vzz lies along 3 different directions.", "By Löwdin's projections, Pd's d orbitals hold 9.27 electrons, and dxy + dx²−y² − (dxz + dyz)/2 − dz² is +0.16, with z along the axis of Vzz. These counts move charge from anions to cations, so they compare only between sites with like neighbours, and to about 0.03 electron. A positive imbalance makes Vzz more positive, but uneven p orbitals, which aren't counted, often outweigh it."]}, "run_times": {"this_property": ["Our DFT code, r²SCAN single point with electric field gradients, 2 runs (9 atoms): 10 s (12×12×12 k-mesh) and 14 s (15×15×15 k-mesh) on 4 vCPUs (AMD EPYC).", "Our DFT code, r²SCAN single point (9 atoms, 9×9×9 k-mesh): 12 s on 4 vCPUs (AMD EPYC).", "Together these used 2.4 vCPU-minutes."]}}